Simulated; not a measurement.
{"material": "Hf0.5Zr0.5O2 with Zn on 3.12% of the cation sites and W on 3.12% of the cation sites, stress-free", "series": ["Hf0.5Zr0.5O2 with 1 X on cation sites and 1 W on cation sites, in a cell of 32 formula units, stress-free: the element X changes", "Fluorite oxides with 1 Zn on cation sites and 1 W on cation sites, in a cell of 32 formula units, stress-free: the host changes", "Hf0.5Zr0.5O2 with n Zn on cation sites and n W on cation sites, in a cell of 32 formula units, stress-free: the number n changes"], "method": "Plane-wave PAW DFT in our DFT code, with static nuclei, in a neutral periodic cell of 32 formula units, Hf15Zr15ZnWO64. Structures were searched with the learned potential PET-MAD, which also proposed the steps, and relaxed on r²SCAN+rVV10's forces at the k-point (¼, ¼, ¼). Values in r²SCAN, PBEsol and LDA are each relaxed again in that functional, on its own lattice, and HSE06's are single points on the r²SCAN+rVV10 structures. Energies, gaps and charges are taken on four k-points that include Γ, after a search for lower electronic states, which also tries spin in the main method, and in the others if the gap is narrow. A gap is between the last filled and the first empty level there, a defect's included. The smooth cutoff is centred at 570 eV, or 510 eV in HSE06. The cell's edges are free and its angles held. The polar phase's long axis is a, its polar and spacer layers alternate along b, and its polar axis is c. Space groups are those of the pure oxides. The starting state was tested for a plateau by relaxing its atoms further, towards 0.001 eV/Å, and then its cell if they moved, and any fall of over 0.5 meV per formula unit was kept. The reversed states and any minimum on a route weren't tested so. The cations are in one fixed quasi-random arrangement. Coordinations are Hoppe's effective ones, with their weighted bond lengths. The dopants' and vacancies' sites aren't searched again in the reversed state, so it can differ in energy. Uniform reversal is a climbing elastic band on which the rows of anions along c are held in step, as is the ions' net shift along a and b. The atoms are otherwise free. A barrier is its top over the starting state. That top wasn't tested for a second unstable direction, so a lower way may lie beside it. The polarisation is half the charge that a reversal moves along c, by Berry phases. Those phases, and the images' and the reversed state's energies, are at (¼, ¼, ¼). The steepest slope is the field along c at which the band's own path would run downhill throughout. Nothing is relaxed in a field, so it only estimates the intrinsic coercive field. Real films switch by nuclei and moving walls, at lower fields. The free path holds no atoms, and its barrier depends on the cell's size. It was searched with PET-MAD, on which its way between the saddles rests. The other methods have only the saddle that is highest in the main one.", "known_errors": ["The checks against measurements give mean differences, for r²SCAN+rVV10 unless another method is named. Our marks were set beforehand. A value's is in brackets, and changes between compositions or stresses have to be within 50% of their size, with 80% going the right way.", "The polarisation by the tetragonal route, against spontaneous ones inferred from Y-doped HfO2 films: 12% off on 3 values (mark 20%). This met our marks.", "That polarisation, against √3 times the remanent one of (111) HfO2 films with Ce, Y or Zr: 2.1 times as large on 5 values (mark 20%); the changes are 46% off; 2 of 2 go the right way. This missed our marks. A remanent value counts only the part of a film that is polar and switches.", "The steepest slope of a uniform reversal's energy against its polarisation, on the route where it's least, against the coercive fields along c of (111) HfO2 films with Ce, Y or Zr: 7.7 times as large on 5 values (mark 50%). This missed our marks. Films switch by nuclei and moving walls.", "Barriers have no measured values. Other dopants weren't checked, nor the effects of vacancies or strain.", "VASP's r²SCAN+rVV10 differs by 4% on 22 barriers (of 74 meV per formula unit on average).", "In undoped crystals, on 24 barriers (of 106 meV per formula unit on average), the differences from the RPA are 5% for r²SCAN+rVV10, 7% for r²SCAN, 5% for PBEsol, 9% for LDA and 12% for HSE06.", "The free path is searched twice, the second time harder, and the lower sound one is kept. ", "Our DFT code warns that the Berry phases' mesh is coarse, but 2×2×4 k-points changed 15 polarisations by 0.3% at most.", "Another quasi-random arrangement of the dopants changed 48 uniform barriers by 11% on average, and 37 meV per formula unit at most."], "starting_state": {"r²SCAN+rVV10": {"a_b_c_A": [5.247, 5.031, 5.059], "volume_per_cation_site_A3": 33.38, "by_element": {"Zn": {"coordination": 5.4, "bond_A": 2.126, "bader_charge_e": 1.41}, "Hf": {"coordination": 6.7, "bond_A": 2.129, "bader_charge_e": 2.73}, "Zr": {"coordination": 6.7, "bond_A": 2.141, "bader_charge_e": 2.69}, "W": {"coordination": 6.3, "bond_A": 1.97, "bader_charge_e": 3.14}, "O": {"coordination": 3.3, "bond_A": 2.125, "bader_charge_e": -1.34}}, "mean_anion_shifts_from_fluorite_A": {"tetragonal_along_a": 0.358, "polar_along_c": 0.281, "antipolar_along_c": 0.285}}, "gap_eV": {"r²SCAN+rVV10": 2.82, "HSE06": 3.88}}, "uniform_reversal": {"by the tetragonal structure": {"motion": "The threefold oxygens go back through their fluorite sites, and the same layers end polar.", "barrier_meV_per_formula_unit": {"r²SCAN+rVV10": 53.2, "r²SCAN": 50.2, "PBEsol": 50.9, "LDA": 50.0, "HSE06": 48.8}, "polarisation_uC_per_cm2": {"r²SCAN+rVV10": 53.1, "r²SCAN": 50.6, "PBEsol": 53.5, "LDA": 56.1}, "steepest_slope_as_a_field_there_and_back_MV_per_cm": {"r²SCAN+rVV10": [12.8, 12.5], "r²SCAN": [11.1, 10.6], "PBEsol": [13.3, 12.5], "LDA": [12.8, 12.6]}, "reversed_state's_energy_meV_per_formula_unit": {"r²SCAN+rVV10": -0.1, "r²SCAN": -0.1, "PBEsol": 0.0, "LDA": 0.2}, "r²SCAN+rVV10": {"tetragonal_minimum": "none, so the band may pass by other structures", "anions'_mean_travel_against_the_cations_A": 0.563, "effective_charge_of_an_anion_over_that_travel_e": -1.97, "images": {"charge_switched_uC_per_cm2": [0.0, 7.3, 14.3, 22.2, 32.8, 44.0, 56.6, 69.9, 76.8, 84.6, 92.2, 99.2, 106.2], "energy_meV_per_formula_unit": [0.0, 7.3, 24.5, 43.2, 51.7, 48.6, 49.6, 53.2, 51.3, 41.4, 23.7, 7.0, -0.1], "largest_force_left_eV_per_A": 0.06}}, "top": {"r²SCAN+rVV10": {"a_b_c_A": [5.23, 5.065, 5.061], "volume_per_cation_site_A3": 33.52, "by_element": {"Zn": {"coordination": 5.3, "bond_A": 2.12, "bader_charge_e": 1.41}, "Hf": {"coordination": 6.3, "bond_A": 2.121, "bader_charge_e": 2.73}, "Zr": {"coordination": 6.3, "bond_A": 2.133, "bader_charge_e": 2.69}, "W": {"coordination": 4.8, "bond_A": 1.889, "bader_charge_e": 3.12}, "O": {"coordination": 3.1, "bond_A": 2.115, "bader_charge_e": -1.34}}, "mean_anion_shifts_from_fluorite_A": {"tetragonal_along_a": 0.308, "polar_along_c": -0.083, "antipolar_along_c": -0.067}}, "gap_eV": {"r²SCAN+rVV10": 3.1, "HSE06": 4.16}}}, "with the layers changing roles": {"motion": "The spacer layers turn polar as the polar ones turn into spacers. Halfway is the Pbcn structure, or the tetragonal one where the antipolar shift vanishes.", "barrier_meV_per_formula_unit": {"r²SCAN+rVV10": 77.8, "r²SCAN": 49.6, "PBEsol": 77.6, "HSE06": 35.0}, "HSE06_along_the_band": {"about": "The r²SCAN+rVV10 top is image 8, where the start is 0. HSE06 was run on each inner image whose r²SCAN+rVV10 energy over the start is positive and exceeds 80% of HSE06's at that top, and its highest counts as its top. Its own path wasn't relaxed.", "energy_by_image_meV_per_formula_unit": {"2": 19.6, "3": 29.9, "4": 22.4, "5": 11.8, "6": 0.5, "7": 13.9, "8": 30.2, "9": 35.0, "10": 21.1}}, "another_way": "In r²SCAN+rVV10 this band keeps an antipolar shift halfway, as the Pbcn structure does. A second band to the same state, begun by the tetragonal structure, has a barrier of 52.6 meV per formula unit. So this route's other values aren't for the lowest way to that state.", "polarisation_uC_per_cm2": {"r²SCAN+rVV10": 52.8, "r²SCAN": 50.2, "PBEsol": 53.3, "LDA": 55.8}, "steepest_slope_as_a_field_there_and_back_MV_per_cm": {"r²SCAN+rVV10": [12.3, 13.2], "r²SCAN": [12.1, 9.7], "PBEsol": [12.4, 12.7]}, "reversed_state's_energy_meV_per_formula_unit": {"r²SCAN+rVV10": -0.7, "r²SCAN": -0.7, "PBEsol": -0.5, "LDA": -0.8}, "no_field": "In LDA the band takes another way, or is too irregular for one.", "antipolar_shift_near_halfway_A": {"r²SCAN+rVV10": 0.39, "r²SCAN": 0.39, "PBEsol": 0.39, "LDA": 0.02}, "r²SCAN+rVV10": {"anions'_mean_travel_against_the_cations_A": 0.56, "effective_charge_of_an_anion_over_that_travel_e": -1.97, "images": {"charge_switched_uC_per_cm2": [0.0, 10.1, 20.9, 32.2, 43.9, 48.3, 52.9, 56.8, 62.4, 72.4, 83.9, 95.7, 105.7], "energy_meV_per_formula_unit": [0.0, 12.5, 39.0, 63.8, 74.1, 72.1, 69.4, 73.4, 77.9, 68.2, 40.5, 11.3, -0.7], "largest_force_left_eV_per_A": 0.06}}, "top": {"r²SCAN+rVV10": {"a_b_c_A": [5.546, 5.0, 5.139], "volume_per_cation_site_A3": 35.63, "by_element": {"Zn": {"coordination": 5.6, "bond_A": 2.118, "bader_charge_e": 1.42}, "Hf": {"coordination": 5.7, "bond_A": 2.078, "bader_charge_e": 2.73}, "Zr": {"coordination": 5.7, "bond_A": 2.097, "bader_charge_e": 2.7}, "W": {"coordination": 5.6, "bond_A": 1.907, "bader_charge_e": 3.18}, "O": {"coordination": 2.8, "bond_A": 2.077, "bader_charge_e": -1.34}}, "mean_anion_shifts_from_fluorite_A": {"tetragonal_along_a": 0.497, "polar_along_c": -0.056, "antipolar_along_c": 0.319}}, "gap_eV": {"r²SCAN+rVV10": 3.2, "HSE06": 4.31}}}, "across the cation planes": {"motion": "The threefold oxygens go on through a plane of cations, by the Pbcm structure. That moves charge the opposite way to the other two routes.", "barrier_meV_per_formula_unit": {"r²SCAN+rVV10": 144.2, "r²SCAN": 157.4, "PBEsol": 147.5, "LDA": 143.6, "HSE06": 176.1}, "polarisation_uC_per_cm2": {"r²SCAN+rVV10": 68.5, "r²SCAN": 70.4, "PBEsol": 68.4, "LDA": 67.9}, "steepest_slope_as_a_field_there_and_back_MV_per_cm": {"r²SCAN+rVV10": [15.6, 15.4], "r²SCAN": [16.5, 16.4], "PBEsol": [16.2, 16.0], "LDA": [16.1, 16.0]}, "reversed_state's_energy_meV_per_formula_unit": {"r²SCAN+rVV10": 0.1, "r²SCAN": 0.0, "PBEsol": 0.2, "LDA": 0.0}, "r²SCAN+rVV10": {"anions'_mean_travel_against_the_cations_A": 0.704, "effective_charge_of_an_anion_over_that_travel_e": -2.03, "images": {"charge_switched_uC_per_cm2": [0.0, 8.6, 19.1, 32.9, 49.7, 68.3, 87.0, 103.5, 117.6, 128.3, 137.0], "energy_meV_per_formula_unit": [0.0, 9.3, 36.7, 81.3, 125.8, 144.2, 125.8, 81.9, 37.3, 9.5, 0.1], "largest_force_left_eV_per_A": 0.06}}, "top": {"r²SCAN+rVV10": {"a_b_c_A": [5.266, 4.978, 4.972], "volume_per_cation_site_A3": 32.58, "by_element": {"Zn": {"coordination": 5.2, "bond_A": 2.107, "bader_charge_e": 1.4}, "Hf": {"coordination": 6.2, "bond_A": 2.116, "bader_charge_e": 2.72}, "Zr": {"coordination": 6.2, "bond_A": 2.127, "bader_charge_e": 2.67}, "W": {"coordination": 5.7, "bond_A": 1.929, "bader_charge_e": 3.12}, "O": {"coordination": 3.0, "bond_A": 2.099, "bader_charge_e": -1.33}}, "mean_anion_shifts_from_fluorite_A": {"tetragonal_along_a": 0.368, "polar_along_c": 0.62, "antipolar_along_c": 0.618}}, "gap_eV": {"r²SCAN+rVV10": 2.69, "HSE06": 3.75}}}}, "easiest_uniform_route": {"r²SCAN+rVV10": "with the layers changing roles or by the tetragonal structure (within 2 meV)", "note": "r²SCAN+rVV10 counts the second band with the layers changing roles. The other methods have only the first bands."}, "lowest_free_path_found": {"search": "PET-MAD relaxed 14 paths, towards 3 reversed states. The one that was kept, by its r²SCAN+rVV10 top, began as the route by the tetragonal structure, taken as a moving front. It has 1 high summit in PET-MAD, of which r²SCAN+rVV10 refined 1. No path began from the second, lower band with the layers changing roles, which might have led to a lower one.", "barrier_meV_per_formula_unit": {"r²SCAN+rVV10": 38.3, "r²SCAN": 38.4, "PBEsol": 38.0, "HSE06": 35.8}, "r²SCAN+rVV10": {"barrier_eV_per_cell": 1.23, "barrier_over_the_lowest_uniform_one": 0.73, "rows_of_oxygen_at_the_top": {"under a fifth of the way": 0, "on their way": 8, "over four fifths of the way": 0}}, "top": {"r²SCAN+rVV10": {"a_b_c_A": [5.203, 5.063, 5.064], "volume_per_cation_site_A3": 33.35, "by_element": {"Zn": {"coordination": 4.9, "bond_A": 2.084, "bader_charge_e": 1.4}, "Hf": {"coordination": 6.5, "bond_A": 2.133, "bader_charge_e": 2.74}, "Zr": {"coordination": 6.5, "bond_A": 2.144, "bader_charge_e": 2.7}, "W": {"coordination": 4.2, "bond_A": 1.831, "bader_charge_e": 3.09}, "O": {"coordination": 3.2, "bond_A": 2.119, "bader_charge_e": -1.34}}, "mean_anion_shifts_from_fluorite_A": {"tetragonal_along_a": 0.284, "polar_along_c": -0.013, "antipolar_along_c": -0.013}}, "gap_eV": {"r²SCAN+rVV10": 3.1, "HSE06": 4.22}}}, "changes": {"from": "Hf0.5Zr0.5O2, stress-free", "the barrier to uniform reversal by the tetragonal structure, in meV per formula unit": {"r²SCAN+rVV10": -9.0, "r²SCAN": -10.9, "PBEsol": -8.3, "LDA": -6.9, "HSE06": -10.6, "methods_agree_on_the_sign": "yes"}, "the barrier to uniform reversal with the layers changing roles, in meV per formula unit": {"r²SCAN+rVV10": -20.5, "r²SCAN": -20.5, "PBEsol": -19.7, "HSE06": -19.3, "methods_agree_on_the_sign": "yes among these, but there is no value in LDA"}, "the barrier to uniform reversal across the cation planes, in meV per formula unit": {"r²SCAN+rVV10": -4.0, "r²SCAN": -4.4, "PBEsol": -4.9, "LDA": -4.7, "HSE06": -5.4, "methods_agree_on_the_sign": "yes"}, "the barrier on the lowest free path found, in meV per formula unit": {"methods_agree_on_the_sign": "yes among these, but there is no value in LDA", "note": "The two paths lead to different reversed states, by different routes, which the methods can rank differently."}, "the polarisation that reverses by the tetragonal structure, in μC/cm²": {"r²SCAN+rVV10": -0.7, "r²SCAN": -1.4, "PBEsol": -1.0, "LDA": -0.6, "methods_agree_on_the_sign": "yes"}, "the polarisation that reverses across the cation planes, in μC/cm²": {"r²SCAN+rVV10": 1.2, "r²SCAN": 1.9, "PBEsol": 1.4, "LDA": 1.2, "methods_agree_on_the_sign": "yes"}}, "r²SCAN+rVV10_structure_at_the_top_by_the_tetragonal_structure": {"cell_A": [[10.46, 0.0, 0.0], [0.0, 10.13, 0.0], [0.0, 0.0, 10.122]], "fractional_positions": {"Zn": "0.9998 0.9921 0.0239", "Hf": "0.9946 0.0041 0.5193; 0.0050 0.2397 0.7809; 0.9940 0.5068 0.5241; 0.9982 0.7538 0.2657; 0.2400 0.2448 0.5328; 0.2329 0.7544 0.5276; 0.5096 0.2503 0.2777; 0.5024 0.2500 0.7755; 0.5001 0.5039 0.0209; 0.4990 0.5054 0.5314; 0.5124 0.7545 0.2745; 0.7589 0.0052 0.7749; 0.7413 0.2442 0.0218; 0.7471 0.2440 0.5263; 0.7453 0.7516 0.0162", "Zr": "0.9923 0.2374 0.2600; 0.9990 0.4905 0.0197; 0.0020 0.7491 0.7822; 0.2574 0.0070 0.2753; 0.2505 0.0006 0.7787; 0.2420 0.2424 0.0265; 0.2509 0.5005 0.7753; 0.2516 0.7536 0.0235; 0.4959 0.0055 0.0244; 0.4946 0.0042 0.5259; 0.5016 0.7500 0.7722; 0.7573 0.9957 0.2661; 0.7596 0.4991 0.2711; 0.7554 0.5009 0.7721; 0.7452 0.7486 0.5237", "W": "0.2675 0.5091 0.2785", "O": "0.1505 0.1197 0.1539; 0.1000 0.1422 0.4034; 0.1445 0.1149 0.6473; 0.1041 0.1142 0.8996; 0.0899 0.3555 0.1314; 0.1822 0.3953 0.3849; 0.0907 0.3627 0.6323; 0.1537 0.3638 0.8858; 0.1701 0.6020 0.1547; 0.0987 0.6331 0.3959; 0.1454 0.6156 0.6445; 0.1030 0.6158 0.9001; 0.1016 0.8533 0.1314; 0.1535 0.8866 0.3950; 0.0855 0.8627 0.6335; 0.1624 0.8527 0.8757; 0.3993 0.1404 0.1464; 0.3522 0.1448 0.3969; 0.3926 0.1361 0.6479; 0.3528 0.1257 0.8990; 0.3325 0.3946 0.1486; 0.4218 0.4076 0.3729; 0.3445 0.3862 0.6350; 0.4031 0.3762 0.8967; 0.4084 0.6297 0.1524; 0.3415 0.6368 0.3893; 0.3932 0.6357 0.6419; 0.3535 0.6232 0.8991; 0.3487 0.8892 0.1355; 0.4087 0.8878 0.3820; 0.3384 0.8881 0.6322; 0.4035 0.8788 0.8895; 0.6442 0.1221 0.1472; 0.6008 0.1203 0.3979; 0.6451 0.1207 0.6482; 0.6003 0.1243 0.8963; 0.5896 0.3685 0.1344; 0.6658 0.3615 0.3830; 0.5923 0.3660 0.6354; 0.6526 0.3719 0.8870; 0.6569 0.6222 0.1448; 0.5973 0.6214 0.3984; 0.6443 0.6197 0.6473; 0.6011 0.6247 0.8972; 0.5982 0.8711 0.1354; 0.6568 0.8657 0.3843; 0.5888 0.8658 0.6339; 0.6534 0.8731 0.8849; 0.8916 0.1128 0.1450; 0.8494 0.1267 0.3995; 0.8983 0.1350 0.6470; 0.8464 0.1440 0.8885; 0.8430 0.3690 0.1380; 0.9220 0.3855 0.3816; 0.8395 0.3916 0.6270; 0.9051 0.3857 0.8800; 0.9123 0.6132 0.1500; 0.8489 0.6301 0.3963; 0.8959 0.6369 0.6450; 0.8518 0.6319 0.8957; 0.8449 0.8586 0.1444; 0.9082 0.8867 0.3797; 0.8367 0.8964 0.6228; 0.9029 0.8890 0.8804"}}, "notes_on_the_results": {"doubts": ["In LDA the band with the layers changing roles settled on another way than in r²SCAN+rVV10, so its top (48.8 meV per formula unit) isn't counted as this route's barrier.", "In LDA no saddle was found near the free path's top, so it has no value there."]}, "run_times": ["tighter r²SCAN+rVV10 relaxations of the phases in our DFT code, 15 runs (96 atoms): 53 to 282 s each on 8 vCPUs (AMD EPYC 9755).", "one route's r²SCAN+rVV10 relaxations and elastic bands in our DFT code, with starts and steps from PET-MAD, 4 runs (96 atoms): 843 to 1,149 s each on 8 vCPUs (AMD EPYC 9755).", "a search for paths with PET-MAD, and its r²SCAN+rVV10 saddles in our DFT code, 2 runs (96 atoms): 1,021 to 1,813 s each on 16 vCPUs (Intel Xeon 6975P-C).", "r²SCAN+rVV10 single points in our DFT code, with a search for lower electronic states and Bader charges (96 atoms): 2,266 s on 8 vCPUs (AMD EPYC 9755).", "the phases, bands and saddle relaxed again in r²SCAN, in our DFT code, with steps from PET-MAD (96 atoms): 2,547 s on 8 vCPUs (AMD EPYC 9755).", "tighter r²SCAN relaxations of the phases in our DFT code (96 atoms): 223 s on 8 vCPUs (AMD EPYC 9755).", "r²SCAN single points in our DFT code, with a search for lower electronic states (96 atoms): 908 s on 8 vCPUs (AMD EPYC 9755).", "the phases, bands and saddle relaxed again in PBEsol, in our DFT code, with steps from PET-MAD (96 atoms): 1,774 s on 8 vCPUs (AMD EPYC 9755).", "tighter PBEsol relaxations of the phases in our DFT code (96 atoms): 272 s on 8 vCPUs (AMD EPYC 9755).", "PBEsol single points in our DFT code, with a search for lower electronic states (96 atoms): 180 s on 8 vCPUs (AMD EPYC 9755).", "the phases, bands and saddle relaxed again in LDA, in our DFT code, with steps from PET-MAD (96 atoms): 3,640 s on 8 vCPUs (AMD EPYC 9755).", "tighter LDA relaxations of the phases in our DFT code (96 atoms): 141 s on 8 vCPUs (AMD EPYC 9755).", "LDA single points in our DFT code, with a search for lower electronic states (96 atoms): 175 s on 8 vCPUs (AMD EPYC 9755).", "HSE06 single points in our DFT code, with a search for lower electronic states, 2 runs (96 atoms): 70 to 94 s each on one H100.", "r²SCAN+rVV10 single points in our DFT code, with a search for lower electronic states and Berry phases (96 atoms): 2,344 s on 8 vCPUs (AMD EPYC 9755).", "r²SCAN single points in our DFT code, with a search for lower electronic states and Berry phases (96 atoms): 2,279 s on 8 vCPUs (AMD EPYC 9755).", "PBEsol single points in our DFT code, with a search for lower electronic states and Berry phases (96 atoms): 608 s on 8 vCPUs (AMD EPYC 9755).", "LDA single points in our DFT code, with a search for lower electronic states and Berry phases (96 atoms): 708 s on 8 vCPUs (AMD EPYC 9755).", "r²SCAN+rVV10 single points in our DFT code, with a search for lower electronic states, 3 runs (96 atoms): 235 to 314 s each on 8 vCPUs (AMD EPYC 9755)."]}